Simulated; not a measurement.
{"material": "amorphous SiO₂/largely crystalline HfO₂ with an oxide layer of 75% B and 25% P", "family": "dipole layers between amorphous silica and largely crystalline hafnia", "design": {"dopant": "P", "codopant": "B", "share": 75}, "added_cations_1e14_per_cm2": {"B": 5.44, "P": 1.81}, "method": "Learned potentials made this structure. NEP89 quenched the two films, and PET-MAD relaxed them, and then, with every mass set to 25 u, melted the middle of the stack at 5000 K, held it at 3200 K for 4.5 ps, cooled it to 1400 K in 9 ps and then to 100 K, and relaxed it. r²SCAN at 500 eV (PAW, Γ point, dipole correction) then relaxed it for up to 12 steps, towards 0.12 eV/Å. Atoms tagged 0 stayed where the potentials put them, and those tagged 2 moved as one body. The undoped stacks' and crystalline oxides' values were calculated beforehand in the DFT code, with the same PAW files. A threshold shift is the vacuum step of a blank, which is the same stack with a layer of HfO₂, less this stack's. In trials with P alone, no chain of bonds joined the silica to the hafnia in 3 of 16 cells. The shift of such a cell is that of two separate faces with the oxide between them, and not of a bonded gate stack.", "check_against_measurements": "This method missed its check: for six elements, differences between mean shifts were 0.32 V off, where 0.25 was allowed and predicting no change gives 0.44. That supports a large change's direction, and not its size. The other quantities are unchecked. No measured shift was compared for B. No measured shift was compared for P.", "limits": "There is no silicon channel, gate metal or fixed charge, and the layer was put at the interface by hand. The potentials have no explicit long-range electrostatics. PET-MAD's energies favour large dipoles more than r²SCAN's do, so it probably exaggerates differences between layers. The slab's free faces can set its gap. The melt's height is fixed by an assumed volume for each oxide, which the added thickness mostly repeats.", "note": "This is one small glass. Its step scatters from glass to glass by 0.6 to 1.2 V, depending on the layer, so only the mean of many is a prediction. A state's shares are as the DFT code divides it among the atoms, and another division would give other shares.", "zero_of_the_shifts": "The blank only adds HfO₂ to HfO₂, which should shift nothing, yet its vacuum step lies 0.26 ± 0.05 V from that of the stack with no layer, for an unknown cause. So the zero of these shifts is unsure by about that much, and those from the blank were mostly more negative than the measured ones.", "threshold_shift_of_all_cells_V": {"mean": -0.31, "standard_error": 0.099, "cells": 124, "mean_from_the_stack_with_no_layer": -0.061}, "r2SCAN": {"vacuum_step_hafnia_less_silica_eV": -1.632, "slab_gap_eV": 4.243, "highest_filled_state_shares": {"O": 0.95, "Si": 0.0, "Hf": 0.05, "B": 0.0, "P": 0.0}, "lowest_empty_state_shares": {"O": 0.36, "Si": 0.0, "Hf": 0.62, "B": 0.02, "P": 0.0}, "threshold_shift_V": 0.884, "largest_force_left_eV_per_angstrom": 0.085, "dopants": {"B": {"effective_coordination_number": 2.94, "oxygen_bond_angstrom": 1.371, "share_of_its_oxygens_on_Si": 0.07, "share_of_its_oxygens_on_Hf": 0.8}, "P": {"effective_coordination_number": 4.0, "oxygen_bond_angstrom": 1.538, "share_of_its_oxygens_on_Si": 0.0, "share_of_its_oxygens_on_Hf": 1.0}}, "Si_O_Si_bridges": 47, "oxygens_on_one_Si": 2, "O_O_bonds": 0}, "structure_from_the_learned_potentials": {"cell_angstrom": [10.5, 10.5, 29.0], "elements": "O Si Si O Si Si O O O O O O O O Si Si O Si O O Si O Si O O O O O O O O O Si Si Si Si O Si O O O O O O O O O Si Si Si O O Si O Si Si Si O O Si O Si O O O O O O O O Si O O O O Hf O Hf Hf O O Hf O O Hf O O O O O O O O O Hf O O O O Hf Hf O Hf Hf Hf O O Hf O Hf O O Hf Hf Hf O Hf O Hf Hf O Hf O O O O O O O O O O O O Hf O O Hf O O Hf Hf O O O O O O O O O O B B P B O B B B O O O O O P", "tags": "0011110101001001111010101000011110000011100111111000010001011110000010012121122121112112222211121212122112222122222112121111111221211112222112121111111111111111111111", "positions_angstrom": [[3.792, 8.636, 7.678], [7.759, 6.128, 5.945], [9.842, 1.121, 9.434], [5.983, 8.885, 12.544], [0.132, 8.674, 8.992], [2.263, 9.412, 11.053], [2.529, 9.743, 5.749], [4.132, 5.18, 9.871], [0.84, 8.974, 7.552], [9.7, 7.365, 8.97], [9.82, 1.981, 8.08], [0.315, 0.647, 6.06], [1.264, 8.508, 10.152], [5.934, 2.507, 5.654], [5.158, 8.145, 8.419], [5.985, 1.302, 11.413], [8.527, 3.558, 12.049], [3.181, 1.157, 9.093], [4.537, 1.431, 12.115], [5.305, 6.587, 8.037], [0.884, 1.286, 11.932], [7.894, 6.068, 7.556], [4.902, 5.152, 11.296], [7.062, 10.428, 5.608], [6.103, 2.506, 10.25], [6.581, 5.103, 5.496], [7.075, 1.338, 7.806], [5.059, 8.904, 5.371], [7.426, 7.683, 5.536], [5.149, 8.211, 10.024], [3.384, 8.654, 11.923], [6.15, 0.168, 10.225], [8.071, 4.92, 11.32], [0.003, 4.905, 6.084], [1.467, 10.311, 6.833], [2.9, 5.617, 5.878], [6.392, 8.9, 7.676], [5.436, 4.038, 5.962], [4.101, 3.992, 12.097], [4.792, 6.557, 12.075], [8.609, 1.555, 10.37], [0.161, 3.307, 5.93], [8.515, 2.015, 5.758], [6.483, 4.95, 11.114], [3.107, 2.466, 10.07], [1.384, 10.267, 12.119], [0.642, 1.514, 10.332], [8.589, 1.973, 11.937], [6.076, 1.352, 9.058], [7.073, 1.446, 6.188], [10.377, 5.223, 7.682], [4.625, 1.343, 8.386], [3.629, 8.592, 6.042], [8.782, 5.05, 9.863], [6.535, 8.962, 6.037], [9.963, 1.967, 6.46], [4.356, 5.309, 8.301], [9.951, 1.476, 12.674], [9.2, 5.596, 5.362], [3.443, 2.581, 11.667], [3.102, 10.376, 10.064], [4.878, 8.107, 11.624], [9.758, 10.024, 9.24], [1.372, 5.433, 5.41], [4.016, 4.548, 5.291], [2.956, 5.472, 7.503], [5.168, 4.098, 7.577], [2.117, 0.875, 7.907], [9.981, 3.494, 15.411], [3.246, 7.139, 5.47], [9.157, 5.873, 8.535], [7.198, 1.315, 12.5], [4.211, 7.49, 23.709], [4.493, 8.021, 15.87], [0.714, 10.305, 23.664], [5.883, 9.951, 19.395], [4.201, 8.92, 20.087], [0.713, 3.685, 22.174], [4.214, 8.936, 22.187], [1.981, 2.994, 18.535], [5.965, 5.1, 21.693], [3.192, 6.507, 16.45], [9.406, 4.752, 18.152], [2.024, 8.334, 17.351], [4.212, 3.684, 22.177], [3.452, 6.438, 18.605], [10.276, 0.936, 19.393], [5.965, 10.35, 21.703], [0.712, 5.05, 23.65], [7.71, 10.304, 23.664], [7.715, 5.051, 23.65], [2.463, 5.099, 21.694], [7.633, 6.184, 19.95], [9.538, 7.577, 18.513], [2.506, 8.075, 19.279], [7.71, 2.246, 23.705], [7.788, 3.46, 19.985], [7.71, 7.491, 23.708], [9.748, 9.717, 16.78], [5.962, 6.346, 23.28], [7.837, 10.066, 15.832], [4.211, 2.244, 23.708], [0.713, 8.938, 22.19], [10.25, 5.249, 16.389], [6.272, 4.83, 19.575], [2.463, 2.57, 21.892], [9.463, 7.824, 21.898], [7.713, 8.938, 22.188], [9.461, 10.35, 21.708], [9.587, 6.049, 19.751], [5.962, 7.823, 21.897], [2.462, 10.351, 21.705], [9.462, 6.345, 23.28], [9.461, 1.103, 23.289], [2.462, 6.346, 23.28], [1.187, 6.595, 19.84], [9.551, 2.886, 19.234], [0.713, 2.247, 23.704], [9.16, 9.416, 18.773], [5.962, 1.099, 23.286], [2.236, 6.723, 14.738], [9.371, 7.431, 13.362], [0.98, 8.765, 14.607], [5.802, 10.206, 15.6], [0.442, 4.061, 20.083], [3.281, 10.237, 15.805], [5.816, 1.396, 19.061], [9.462, 2.571, 21.894], [4.217, 10.302, 23.661], [5.72, 3.381, 17.793], [4.214, 5.05, 23.65], [4.242, 4.179, 20.002], [1.536, 5.424, 17.161], [2.035, 0.585, 18.553], [1.299, 9.835, 16.17], [9.463, 5.099, 21.692], [5.961, 2.571, 21.893], [7.711, 3.686, 22.175], [2.463, 7.825, 21.897], [3.886, 1.83, 17.774], [2.387, 4.847, 19.413], [2.462, 1.101, 23.287], [7.637, 9.172, 20.09], [0.713, 7.491, 23.708], [9.274, 2.18, 17.379], [8.54, 6.039, 12.359], [2.033, 2.312, 12.44], [5.99, 5.633, 17.764], [4.709, 9.565, 17.759], [7.395, 9.874, 17.775], [0.774, 7.209, 12.904], [4.29, 4.814, 16.321], [0.943, 0.24, 19.324], [7.316, 8.878, 12.898], [9.797, 2.056, 15.933], [5.12, 2.186, 18.216], [0.626, 1.306, 15.845], [5.299, 4.624, 17.176], [2.63, 1.866, 18.29], [1.422, 7.552, 14.049], [9.552, 6.6, 15.212], [7.743, 8.768, 14.285], [8.658, 1.301, 15.202], [0.819, 9.408, 19.731], [8.382, 8.758, 12.104], [4.575, 9.513, 16.232]]}, "structure_after_r2SCAN": {"cell_angstrom": [10.5, 10.5, 29.0], "elements": "O Si Si O Si Si O O O O O O O O Si Si O Si O O Si O Si O O O O O O O O O Si Si Si Si O Si O O O O O O O O O Si Si Si O O Si O Si Si Si O O Si O Si O O O O O O O O Si O O O O Hf O Hf Hf O O Hf O O Hf O O O O O O O O O Hf O O O O Hf Hf O Hf Hf Hf O O Hf O Hf O O Hf Hf Hf O Hf O Hf Hf O Hf O O O O O O O O O O O O Hf O O Hf O O Hf Hf O O O O O O O O O O B B P B O B B B O O O O O P", "tags": "0011110101001001111010101000011110000011100111111000010001011110000010012121122121112112222211121212122112222122222112121111111221211112222112121111111111111111111111", "positions_angstrom": [[3.792, 8.636, 7.678], [7.759, 6.128, 5.945], [9.805, 1.121, 9.427], [5.756, 8.994, 12.548], [0.075, 8.695, 8.961], [2.2, 9.429, 11.033], [2.529, 9.743, 5.749], [4.102, 5.196, 9.868], [0.84, 8.974, 7.552], [9.668, 7.375, 8.953], [9.82, 1.981, 8.08], [0.315, 0.647, 6.06], [1.177, 8.564, 10.141], [5.934, 2.507, 5.654], [5.158, 8.145, 8.419], [5.947, 1.312, 11.392], [8.494, 3.6, 12.06], [3.178, 1.154, 9.092], [4.501, 1.441, 12.097], [5.305, 6.587, 8.037], [0.853, 1.307, 11.921], [7.894, 6.068, 7.556], [4.879, 5.159, 11.285], [7.062, 10.428, 5.608], [6.077, 2.515, 10.237], [6.581, 5.103, 5.496], [7.075, 1.338, 7.806], [5.059, 8.904, 5.371], [7.426, 7.683, 5.536], [5.113, 8.219, 10.022], [3.249, 8.558, 11.87], [6.141, 0.173, 10.216], [8.034, 4.956, 11.309], [0.003, 4.905, 6.084], [1.467, 10.311, 6.833], [2.9, 5.617, 5.878], [6.392, 8.9, 7.676], [5.436, 4.038, 5.962], [4.084, 3.999, 12.092], [4.793, 6.561, 12.078], [8.589, 1.6, 10.36], [0.161, 3.307, 5.93], [8.515, 2.015, 5.758], [6.45, 4.94, 11.071], [3.083, 2.47, 10.059], [1.378, 10.299, 12.134], [0.617, 1.474, 10.319], [8.554, 2.014, 11.926], [6.074, 1.357, 9.054], [7.073, 1.446, 6.188], [10.377, 5.223, 7.682], [4.625, 1.343, 8.386], [3.629, 8.592, 6.042], [8.779, 5.058, 9.867], [6.535, 8.962, 6.037], [9.963, 1.967, 6.46], [4.356, 5.309, 8.301], [9.914, 1.496, 12.659], [9.2, 5.596, 5.362], [3.411, 2.595, 11.656], [3.091, 10.376, 10.072], [4.771, 8.104, 11.602], [9.676, 10.033, 9.19], [1.372, 5.433, 5.41], [4.016, 4.548, 5.291], [2.956, 5.472, 7.503], [5.168, 4.098, 7.577], [2.117, 0.875, 7.907], [9.718, 3.764, 15.146], [3.246, 7.139, 5.47], [9.157, 5.873, 8.535], [7.159, 1.345, 12.478], [3.599, 7.903, 23.514], [4.142, 8.297, 15.789], [0.102, 10.718, 23.47], [5.274, 10.374, 19.214], [3.61, 9.336, 19.891], [0.101, 4.098, 21.98], [3.602, 9.349, 21.992], [1.231, 3.273, 18.389], [5.353, 5.513, 21.498], [2.905, 6.782, 16.412], [8.949, 5.144, 17.924], [1.547, 8.66, 17.23], [3.6, 4.097, 21.982], [2.968, 6.812, 18.555], [9.738, 1.321, 19.244], [5.353, 10.763, 21.508], [0.1, 5.463, 23.454], [7.099, 10.717, 23.469], [7.103, 5.464, 23.455], [1.851, 5.512, 21.499], [6.998, 6.525, 19.685], [8.916, 8.041, 18.453], [1.924, 8.407, 19.162], [7.098, 2.659, 23.51], [7.242, 3.848, 19.746], [7.098, 7.904, 23.513], [9.27, 10.06, 16.67], [5.35, 6.759, 23.084], [7.423, 10.447, 15.687], [3.599, 2.657, 23.513], [0.101, 9.351, 21.995], [9.955, 5.454, 16.227], [5.654, 5.166, 19.356], [1.852, 2.983, 21.697], [8.851, 8.236, 21.703], [7.101, 9.35, 21.993], [8.85, 10.763, 21.513], [8.961, 6.443, 19.547], [5.35, 8.236, 21.702], [1.85, 10.764, 21.51], [8.85, 6.758, 23.085], [8.849, 1.516, 23.094], [1.85, 6.759, 23.084], [0.583, 6.937, 19.627], [9.042, 3.276, 19.02], [0.101, 2.66, 23.509], [8.577, 9.889, 18.679], [5.35, 1.512, 23.091], [1.87, 7.042, 14.771], [9.142, 7.624, 13.286], [0.419, 8.944, 14.482], [5.374, 10.472, 15.354], [-0.151, 4.463, 19.928], [2.813, 10.432, 15.519], [5.029, 1.808, 18.999], [8.85, 2.984, 21.699], [3.605, 10.715, 23.466], [5.184, 3.66, 17.572], [3.602, 5.463, 23.455], [3.623, 4.49, 19.787], [1.2, 5.682, 17.12], [1.463, 0.895, 18.335], [0.825, 10.072, 16.009], [8.852, 5.512, 21.497], [5.349, 2.984, 21.698], [7.099, 4.098, 21.98], [1.851, 8.238, 21.702], [3.212, 2.306, 17.534], [1.769, 5.195, 19.2], [1.851, 1.514, 23.092], [7.011, 9.57, 19.907], [0.101, 7.904, 23.514], [8.92, 2.578, 17.148], [8.427, 6.128, 12.319], [1.993, 2.346, 12.418], [5.321, 5.944, 17.52], [4.23, 10.02, 17.525], [6.904, 10.485, 17.63], [0.537, 7.349, 12.813], [3.767, 4.997, 16.027], [0.386, 0.591, 19.146], [7.086, 9.042, 12.868], [9.46, 2.362, 15.72], [4.446, 2.564, 18.046], [0.26, 1.566, 15.68], [4.746, 4.858, 16.924], [1.969, 2.211, 18.082], [1.062, 7.775, 13.987], [9.21, 6.805, 15.14], [7.524, 9.049, 14.236], [8.299, 1.637, 15.0], [0.246, 9.778, 19.589], [8.121, 8.874, 12.032], [4.142, 9.821, 16.008]]}, "run_times": ["melt and quench of 2 cells with the learned potential PET-MAD, 64 runs (166 atoms): 1,981 to 5,864 s each on 4 vCPUs (AMD EPYC, Intel Xeon).", "r²SCAN relaxation, 127 runs (166 atoms): 99 to 917 s each on 16 vCPUs (AMD EPYC, Intel Xeon).", "HSE06 single point, 4 runs (166 atoms): 399 to 1,049 s each on 16 vCPUs (AMD EPYC, Intel Xeon)."]}